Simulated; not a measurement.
{"formula": "Sc5Co4Ni", "space_group": "P4/mmm", "property": "relaxed structure and formation energy", "method": {"name": "r²SCAN", "program": "dft", "known_error": "On magnetic metals in our tests, it missed measured formation enthalpies by 0.08 eV per atom and volumes by 2% on average. Its competing phases and elements may have used any of our builds. Put on one zero, their energies agreed within 0.13 meV per atom in nine of ten, but about one magnetic run in fifty ended in another state."}, "notes": ["A learned potential took the relaxation's first steps, and DFT finished it. No distortion of lower symmetry was looked for, except any that an order of spins or orbitals brings, so the crystal may be unstable against one.", "The hull is built from a list of measured and predicted phases of these elements, in the same method. Most of those were relaxed by a learned potential and then loosely by DFT, which in a few left the potential's cell as it was.", "In our tests the cohesive energies of 22 transition metals missed by 0.4 eV per atom on average, and a compound carries its elements' errors in proportion.", "The states at the Fermi level are averaged over about 0.1 eV.", "A label such as Sc1 counts that element's sites, in the structure's order.", "The formation energy is relative to hcp Sc (ferromagnetic in r²SCAN, unlike the real metal; the moments lower that metal by about 40 meV per Sc atom), ferromagnetic fcc Co (lower in r²SCAN than its usual form) and ferromagnetic fcc Ni.", "Our list of phases has no other structure of this formula, so none was compared.", "r²SCAN puts the magnetic metals Cr, Fe and Co too low in energy beside many of their compounds, so one that has been made can seem unstable, most of all where that element is among its competing phases. In our tests, the formation energies of CoSb, Co₂P, Zr₂Co, HfCo₂, FeGe, FeSi and Cr₃Si lay about 0.1 to 0.2 eV per atom above measured ones, but those of Pt's alloys with Cr or Fe (CrPt₃, FePt, FePt₃ and Fe₃Pt) lay about as far below.", "r²SCAN can give a metal moments that are too large, or that the real one lacks, and can choose the wrong order."], "structure": {"cell": {"a": 3.146, "c": 15.666}, "sites": [["Sc", "1a", 0, 0, 0], ["Sc", "2g", 0, 0, 0.1996], ["Sc", "2g", 0, 0, 0.3984], ["Co", "2h", 0.5, 0.5, 0.1005], ["Co", "2h", 0.5, 0.5, 0.3024], ["Ni", "1d", 0.5, 0.5, 0.5]], "relaxed_in": "r²SCAN", "before_relaxation": {"source": "a calculated one from the Open Quantum Materials Database", "space_group": "P4/mmm", "cell": {"a": 3.116, "c": 15.644}, "sites": [["Sc", "1a", 0, 0, 0], ["Sc", "2g", 0, 0, 0.1981], ["Sc", "2g", 0, 0, 0.3967], ["Co", "2h", 0.5, 0.5, 0.0988], ["Co", "2h", 0.5, 0.5, 0.2989], ["Ni", "1d", 0.5, 0.5, 0.5]]}}, "values": {"formation_energy_eV_per_atom": -0.336, "energy_above_hull_meV_per_atom": 4, "cohesive_energy_eV_per_atom": 4.71, "band_gap_eV": 0.0, "states_at_fermi_level_per_eV_per_atom": 0.37, "unenhanced_sommerfeld_coefficient_mJ_per_K2_per_mol_of_atoms": 0.87, "density_g_per_cm3": 5.56, "volume_Å3_per_atom": 15.51, "magnetic_order": "ferromagnetic", "kind_of_order_is_decided_in_this_method": true, "net_moment_μB_per_formula_unit": 1.24, "dimensions_of_bonding": 3, "is_polar": false, "nearest_neighbours_Å": {"Sc–Co": 2.69, "Sc–Ni": 2.74}, "neighbours": {"Sc1": "8 Co at 2.73 Å and 6 Sc (2 at 3.13 and 4 at 3.15 Å)", "Sc2": "8 Co (4 at 2.71 and 4 at 2.75 Å) and 6 Sc (1 at 3.11, 1 at 3.13 and 4 at 3.15 Å)", "Sc3": "4 Co at 2.69 Å, 4 Ni at 2.74 Å and 6 Sc (1 at 3.11, 4 at 3.15 and 1 at 3.18 Å)", "Co1": "8 Sc (4 at 2.71 and 4 at 2.73 Å) and 6 Co (5 at 3.15 and 1 at 3.16 Å)", "Co2": "8 Sc (4 at 2.69 and 4 at 2.75 Å), 1 Ni at 3.10 Å and 5 Co (4 at 3.15 and 1 at 3.16 Å)", "Ni": "8 Sc at 2.74 Å, 2 Co at 3.10 Å and 4 Ni at 3.15 Å"}, "lowest_mixture_of_other_formulas": [{"formula": "Sc6Co5Ni", "space_group": "Cmmm", "share_of_atoms": 0.6, "formation_energy_eV_per_atom": -0.333, "structure_is_from": "Alexandria"}, {"formula": "Sc4Co3Ni", "space_group": "P4/mmm", "share_of_atoms": 0.4, "formation_energy_eV_per_atom": -0.351, "structure_is_from": "Alexandria"}], "energy_above_that_mixture_meV_per_atom": 4}, "notes_on_the_results": {"notes": ["The relaxed crystal is itself among the listed phases, one from OQMD."]}, "run_times": {"relaxation_and_ground_state": ["The learned potential PET-OMat, first guess at the structure, which DFT may not use (10 atoms): 8 s on 4 vCPUs (AMD EPYC).", "r²SCAN single point, 2 runs (10 atoms, spin-polarised): 22 s (50 k-points) and 53 s (324 k-points, light settings) on 4 vCPUs (AMD EPYC).", "r²SCAN single point, 3 runs (20 atoms, spin-polarised, light settings): from 3.0 min (196 k-points) to 3.2 min (200 k-points) on 16 vCPUs (AMD EPYC), summing to 9.4 min.", "r²SCAN relaxation, 5 runs (spin-polarised): from 16 s (10 atoms, 288 k-points, 5 steps) to 2.1 min (40 atoms, 144 k-points, 4 steps) on 16 vCPUs (AMD EPYC), summing to 5.4 min.", "r²SCAN single point, 9 runs (10 atoms): from 12 s (324 k-points, light settings) to 42 s (576 k-points, spin-polarised) on 4 vCPUs (AMD EPYC), summing to 4.2 min.", "r²SCAN single point, 20 runs (spin-polarised): from 12 s (20 atoms, 162 k-points, light settings) to 1.8 min (40 atoms, 144 k-points) on 16 vCPUs (AMD EPYC), summing to 9.6 min.", "r²SCAN single point with band energies (10 atoms, 576 k-points, bands at 162 k-points, spin-polarised): 28 s on 16 vCPUs (AMD EPYC).", "Together these used 7.0 vCPU-hours."]}}